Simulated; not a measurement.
{"formula": "Ti4CoNiP2", "space_group": "Pm", "property": "magnetic ground state among collinear orders", "method": {"name": "r²SCAN", "program": "dft", "known_error": "On metals of V to Ni other than oxides and halides in our tests, it told rightly whether a magnet has a net moment or is an antiferromagnet in 82 of 96, made strong magnets' net moments 14% too large on average, and gave moments to 13 of 22 that have no magnetic order. Its competing phases and elements may have used any of our builds. Put on one zero, their energies agreed within 0.13 meV per atom in nine of ten, but about one magnetic run in fifty ended in another state."}, "notes": ["r²SCAN puts the magnetic metals Cr, Fe and Co too low in energy beside many of their compounds, so one that has been made can seem unstable, most of all where that element is among its competing phases."], "values": {"magnetic_order": "none", "kind_of_order_is_decided_in_this_method": true, "net_moment_μB_per_formula_unit": 0.0}, "structure": {"cell": {"a": 4.885, "b": 3.462, "c": 6.945, "beta": 109.65}, "sites": [["Ti", "1a", 0, 0, 0], ["Ti", "1a", 0.4865, 0, 0.5006], ["Ti", "1b", 0.0653, 0.5, 0.6537], ["Ti", "1b", 0.5496, 0.5, 0.1379], ["Co", "1a", 0.4108, 0, 0.8738], ["Ni", "1b", 0.1365, 0.5, 0.2819], ["P", "1a", 0.9105, 0, 0.3656], ["P", "1b", 0.6387, 0.5, 0.7833]], "relaxed_in": "r²SCAN", "starting_structure": "a calculated one from the Open Quantum Materials Database"}, "ground_state": {"method": "r²SCAN", "program": "dft", "energy_above_hull_meV_per_atom": 73}, "notes_on_the_results": {"notes": ["No lower state came from starting with parallel or opposed spins."]}}